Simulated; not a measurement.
{"formula": "KBe2B2O4(BO3)", "space_group": "Pmn2_1", "property": "elastic stiffness", "method": {"name": "r²SCAN, from the stresses under small strains with the atoms relaxed, at 0 K", "program": "dft", "known_error": "In our tests of r²SCAN on semiconductors and insulators without moments, the bulk modulus was typically 6% from the measured one (167 crystals), and the shear modulus 4%, mostly too high (57)."}, "notes": ["The remaining notes are on the crystal's structure and ground state.", "A real form can lie above another if it is made at high pressure or temperature. DFT can also misrank two forms, as r²SCAN puts rutile above anatase, and hcp Co above bcc.", "The gap in r²SCAN is typically 20 to 30% too narrow, by our tests."], "caution": "Some of these results are doubtful; see the notes after them.", "structure": {"cell": {"a": 7.633, "b": 17.46, "c": 4.373}, "sites": [["K", "2a", 0, 0.135, 0], ["K", "2a", 0, 0.6453, 0.3925], ["Be", "4b", 0.1759, 0.4628, 0.2904], ["Be", "4b", 0.189, 0.9582, 0.9834], ["B", "2a", 0, 0.4908, 0.7978], ["B", "2a", 0, 0.9794, 0.4867], ["B", "4b", 0.1601, 0.8146, 0.0487], ["B", "4b", 0.1657, 0.3069, 0.3948], ["O", "2a", 0, 0.2751, 0.4345], ["O", "2a", 0, 0.492, 0.1102], ["O", "2a", 0, 0.8296, 0.1914], ["O", "2a", 0, 0.9726, 0.8], ["O", "4b", 0.1556, 0.4921, 0.6429], ["O", "4b", 0.1575, 0.9859, 0.3358], ["O", "4b", 0.1954, 0.7378, 0.001], ["O", "4b", 0.2054, 0.3739, 0.272], ["O", "4b", 0.236, 0.1276, 0.467]], "relaxed_in": "r²SCAN", "starting_structure": "a measured one from the Crystallography Open Database"}, "values": {"bulk_modulus_GPa": null, "shear_modulus_GPa": null, "young_modulus_GPa": null, "poisson_ratio": null, "elastically_stable": null, "elastic_constants_GPa": null, "density_g_per_cm3": 2.3}, "ground_state": {"method": "r²SCAN", "program": "dft", "energy_above_hull_meV_per_atom": 23, "magnetic_order": "none"}, "notes_on_the_results": {"notes": ["A strain of about 1% moves atoms by up to 0.19 Å, too far for the stresses to be taken as linear in it, so there are no reliable elastic constants. The crystal is very soft along that motion, or unstable. Atoms of the site O7, counting that element's sites in the structure's order, move furthest, one of them roughly along [102], under the strain ε₃ = −1%, ε₆ = +1.5% (x along a and y in the plane of a and b).", "A linear fit to the stresses all the same gives, in GPa, C₁₁ = 166, C₁₂ = 40.0, C₁₃ = 51.3, C₂₂ = 85.9, C₂₃ = 26.0, C₃₃ = 160, C₄₄ = 6.9, C₅₅ = 68.6, C₆₆ = 35.7 (atoms relaxed under strains of about 1%, x along a and y in the plane of a and b). Hill's mean of those gives a bulk modulus of 67.7 GPa and a shear modulus of 31.8 GPa. These numbers may be far off, and don't count as results.", "The remaining notes are on the crystal's structure and ground state.", "Another structure of this formula, a measured one (COD 4102582) in space group C2/c, lies 14 meV per atom below the crystal."]}, "run_times": {"this_property": ["r²SCAN relaxation in a fixed cell for the elastic constants, 6 runs (52 atoms, 36 k-points): from 1.8 min (7 steps) to 3.3 min (8 steps) on 16 vCPUs (Intel Xeon), summing to 14 min."]}}